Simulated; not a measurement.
{"material": "amorphous Lu₀.₉Si₀.₁O₁.₅₅ on GaN", "family": "amorphous insulators on GaN and silicon carbide", "design": {"channel": "GaN", "host": "Lu", "guest": "Si", "share": 0.1, "nitrogen": 0}, "what": "one periodic stack of amorphous Lu₀.₉Si₀.₁O₁.₅₅ and GaN(0001), with two interfaces", "formula": "Ga120Lu36H18N120O71Si4", "method": "Quenched from the melt with the learned potential PET-MAD, and partly relaxed in r²SCAN with the channel's inner planes held. The barriers use this stack's line-up, HSE06 edges for the channel, and dielectric-dependent PBE0 edges for the vibrating glass. The channel is two mirrored halves, whose backs are capped with hydrogen and face each other across a gap.", "check_against_measurements": {"summary": "Barriers for holes were compared with 18 photoemission values from three groups, mostly of simple oxides on GaN. A change of insulator within one group's values was 0.63 eV off, against 1.03 eV for predicting no change, but among the metal oxides alone it was hardly better than predicting no change. Barriers for electrons failed the same check (1.6 eV off, no better than no change), and oxynitrides, the interface's own dipole and the other properties are unchecked.", "properties": {"barrier for holes": {"bar": "missed, with an error in a change of 0.63 eV, where 0.5 was allowed and predicting no change gives 1.03", "least_change_taken_as_resolved": "0.65 eV"}}, "failed": {"barrier for electrons": "an error in a change of 1.63 eV, against a bar of 0.50 and 1.60 for predicting no change"}}, "known_limit": "Against 12 measured cases on GaN and SiC, ten of this method's conduction edges were within about 0.8 eV, as often high as low. MgO's was about 3 eV too low, and that of an oxide of Al and Ti 1.5 eV too high. So a change in the barrier for electrons between insulators was no better than predicting none.", "caveats": ["By our own rule, a cell is partly crystallised if its cations' strongest Bragg peak is over half a perfect crystal's. Glassy ones have 0.15 to 0.4 of it, and some lie between.", "The hybrid's gaps of these glasses can miss those of real films by about 2 eV either way. Silica's is 9.9 eV against a measured 8.9 (Afanas'ev and Stesmans, 2000), and MgO's barriers on GaN are 2.3 eV for holes and 0.1 for electrons, against a measured 1.2 and 2.8 (Supardan and colleagues, 2019)."], "quench_ps": 13.8, "partly_crystallised": false, "strongest_bragg_peak_of_the_cations": 0.26, "barriers_ev": {"electrons": 1.268, "holes": 1.455}, "r2scan_gap_at_one_k_point_ev": 2.196, "largest_force_left_ev_angstrom": 0.079, "structure_from_learned_potential": {"lattice_angstrom": [[9.567, 5.524, 0.0], [-9.567, 5.524, 0.0], [0.0, 0.0, 45.215]], "sites_fractional": [["Ga", 0.9969, 0.4998, 0.6197], ["Ga", 0.159, 0.832, 0.6192], ["Ga", 0.9982, 0.0013, 0.6213], ["Ga", 0.1626, 0.3312, 0.6217], ["Ga", 0.3281, 0.6707, 0.6231], ["Ga", 0.3307, 0.1701, 0.6166], ["Ga", 0.4924, 0.5035, 0.6212], ["Ga", 0.6635, 0.8346, 0.6208], ["Ga", 0.4948, 0.0023, 0.6173], ["Ga", 0.6627, 0.3359, 0.6158], ["Ga", 0.8234, 0.6674, 0.6202], ["Ga", 0.8287, 0.1666, 0.6231], ["N", 0.1636, 0.6667, 0.6061], ["N", 0.3274, 0.9993, 0.6052], ["N", 0.1624, 0.1665, 0.6057], ["N", 0.3257, 0.5031, 0.6072], ["N", 0.4957, 0.8347, 0.6072], ["N", 0.4957, 0.3391, 0.6045], ["N", 0.6593, 0.668, 0.606], ["N", 0.8311, 0.0029, 0.6073], ["N", 0.6648, 0.1667, 0.6057], ["N", 0.8308, 0.5038, 0.6058], ["N", 0.9924, 0.8327, 0.6062], ["N", 0.9947, 0.3302, 0.6074], ["Ga", 0.1671, 0.6665, 0.5632], ["Ga", 0.3322, 0.9994, 0.5621], ["Ga", 0.1651, 0.1666, 0.5628], ["Ga", 0.3322, 0.5005, 0.5639], ["Ga", 0.4991, 0.8322, 0.5634], ["Ga", 0.4992, 0.335, 0.562], ["Ga", 0.6657, 0.6666, 0.5631], ["Ga", 0.8331, 0.0007, 0.5638], ["Ga", 0.6676, 0.1664, 0.5625], ["Ga", 0.8342, 0.5017, 0.5626], ["Ga", 0.9988, 0.8335, 0.5631], ["Ga", 0.9993, 0.3322, 0.5638], ["N", 0.0, 0.5, 0.5489], ["N", 0.1667, 0.8333, 0.5489], ["N", 0.0, 0.0, 0.5489], ["N", 0.1667, 0.3333, 0.5489], ["N", 0.3333, 0.6667, 0.5489], ["N", 0.3333, 0.1667, 0.5489], ["N", 0.5, 0.5, 0.5489], ["N", 0.6667, 0.8333, 0.5489], ["N", 0.5, 0.0, 0.5489], ["N", 0.6667, 0.3333, 0.5489], ["N", 0.8333, 0.6667, 0.5489], ["N", 0.8333, 0.1667, 0.5489], ["Ga", 0.0, 0.5, 0.5057], ["Ga", 0.1667, 0.8333, 0.5057], ["Ga", 0.0, 0.0, 0.5057], ["Ga", 0.1667, 0.3333, 0.5057], ["Ga", 0.3333, 0.6667, 0.5057], ["Ga", 0.3333, 0.1667, 0.5057], ["Ga", 0.5, 0.5, 0.5057], ["Ga", 0.6667, 0.8333, 0.5057], ["Ga", 0.5, 0.0, 0.5057], ["Ga", 0.6667, 0.3333, 0.5057], ["Ga", 0.8333, 0.6667, 0.5057], ["Ga", 0.8333, 0.1667, 0.5057], ["N", 0.1667, 0.6667, 0.4915], ["N", 0.3333, 1.0, 0.4915], ["N", 0.1667, 0.1667, 0.4915], ["N", 0.3333, 0.5, 0.4915], ["N", 0.5, 0.8333, 0.4915], ["N", 0.5, 0.3333, 0.4915], ["N", 0.6667, 0.6667, 0.4915], ["N", 0.8333, 1.0, 0.4915], ["N", 0.6667, 0.1667, 0.4915], ["N", 0.8333, 0.5, 0.4915], ["N", 0.0, 0.8333, 0.4915], ["N", 1.0, 0.3333, 0.4915], ["Ga", 0.1667, 0.6667, 0.4482], ["Ga", 0.3333, 1.0, 0.4482], ["Ga", 0.1667, 0.1667, 0.4482], ["Ga", 0.3333, 0.5, 0.4482], ["Ga", 0.5, 0.8333, 0.4482], ["Ga", 0.5, 0.3333, 0.4482], ["Ga", 0.6667, 0.6667, 0.4482], ["Ga", 0.8333, 1.0, 0.4482], ["Ga", 0.6667, 0.1667, 0.4482], ["Ga", 0.8333, 0.5, 0.4482], ["Ga", 0.0, 0.8333, 0.4482], ["Ga", 1.0, 0.3333, 0.4482], ["N", 0.0, 0.5, 0.4341], ["N", 0.1667, 0.8333, 0.4341], ["N", 0.0, 0.0, 0.4341], ["N", 0.1667, 0.3333, 0.4341], ["N", 0.3333, 0.6667, 0.4341], ["N", 0.3333, 0.1667, 0.4341], ["N", 0.5, 0.5, 0.4341], ["N", 0.6667, 0.8333, 0.4341], ["N", 0.5, 0.0, 0.4341], ["N", 0.6667, 0.3333, 0.4341], ["N", 0.8333, 0.6667, 0.4341], ["N", 0.8333, 0.1667, 0.4341], ["Ga", 0.0, 0.5, 0.3908], ["Ga", 0.1667, 0.8333, 0.3908], ["Ga", 0.0, 0.0, 0.3908], ["Ga", 0.1667, 0.3333, 0.3908], ["Ga", 0.3333, 0.6667, 0.3908], ["Ga", 0.3333, 0.1667, 0.3908], ["Ga", 0.5, 0.5, 0.3908], ["Ga", 0.6667, 0.8333, 0.3908], ["Ga", 0.5, 0.0, 0.3908], ["Ga", 0.6667, 0.3333, 0.3908], ["Ga", 0.8333, 0.6667, 0.3908], ["Ga", 0.8333, 0.1667, 0.3908], ["N", 0.1667, 0.6667, 0.3766], ["N", 0.3333, 1.0, 0.3766], ["N", 0.1667, 0.1667, 0.3766], ["N", 0.3333, 0.5, 0.3766], ["N", 0.5, 0.8333, 0.3766], ["N", 0.5, 0.3333, 0.3766], ["N", 0.6667, 0.6667, 0.3766], ["N", 0.8333, 1.0, 0.3766], ["N", 0.6667, 0.1667, 0.3766], ["N", 0.8333, 0.5, 0.3766], ["N", 0.0, 0.8333, 0.3766], ["N", 1.0, 0.3333, 0.3766], ["H", 0.3333, 1.0, 0.3541], ["H", 0.1667, 0.1667, 0.3541], ["H", 0.3333, 0.5, 0.3541], ["H", 0.5, 0.8333, 0.3541], ["H", 0.6667, 0.6667, 0.3541], ["H", 0.6667, 0.1667, 0.3541], ["H", 0.8333, 0.5, 0.3541], ["H", 0.0, 0.8333, 0.3541], ["H", 1.0, 0.3333, 0.3541], ["Ga", 0.0048, 0.5017, 0.9981], ["Ga", 0.1635, 0.8351, 0.0001], ["Ga", 0.0041, 0.0023, 0.0004], ["Ga", 0.1664, 0.3336, 0.0006], ["Ga", 0.3357, 0.6684, 0.0026], ["Ga", 0.3343, 0.1722, 0.9998], ["Ga", 0.4978, 0.5062, 0.9981], ["Ga", 0.6748, 0.8402, 0.0011], ["Ga", 0.4912, 0.9965, 0.9995], ["Ga", 0.6689, 0.3324, 0.9993], ["Ga", 0.8292, 0.6634, 0.0015], ["Ga", 0.8283, 0.167, 0.9991], ["N", 0.1667, 0.6687, 0.0141], ["N", 0.3294, 0.0021, 0.0144], ["N", 0.1683, 0.1686, 0.0149], ["N", 0.3324, 0.4996, 0.0148], ["N", 0.5041, 0.8374, 0.0143], ["N", 0.5044, 0.3406, 0.0127], ["N", 0.6639, 0.6673, 0.0145], ["N", 0.8389, 0.0072, 0.0145], ["N", 0.6611, 0.1633, 0.0137], ["N", 0.8361, 0.4981, 0.0136], ["N", 0.9965, 0.8319, 0.0144], ["N", 0.997, 0.3336, 0.0133], ["Ga", 0.166, 0.6666, 0.0574], ["Ga", 0.3329, 0.0004, 0.0573], ["Ga", 0.167, 0.1668, 0.0576], ["Ga", 0.3336, 0.4994, 0.0577], ["Ga", 0.5011, 0.8346, 0.0575], ["Ga", 0.5008, 0.3348, 0.0566], ["Ga", 0.6656, 0.6662, 0.0575], ["Ga", 0.8346, 0.0015, 0.0575], ["Ga", 0.6659, 0.1661, 0.0571], ["Ga", 0.834, 0.4993, 0.057], ["Ga", 0.9998, 0.8333, 0.0575], ["Ga", 0.9992, 0.3335, 0.0569], ["N", 0.0, 0.5, 0.0716], ["N", 0.1667, 0.8333, 0.0716], ["N", 0.0, 0.0, 0.0716], ["N", 0.1667, 0.3333, 0.0716], ["N", 0.3333, 0.6667, 0.0716], ["N", 0.3333, 0.1667, 0.0716], ["N", 0.5, 0.5, 0.0716], ["N", 0.6667, 0.8333, 0.0716], ["N", 0.5, 0.0, 0.0716], ["N", 0.6667, 0.3333, 0.0716], ["N", 0.8333, 0.6667, 0.0716], ["N", 0.8333, 0.1667, 0.0716], ["Ga", 0.0, 0.5, 0.1149], ["Ga", 0.1667, 0.8333, 0.1149], ["Ga", 0.0, 0.0, 0.1149], ["Ga", 0.1667, 0.3333, 0.1149], ["Ga", 0.3333, 0.6667, 0.1149], ["Ga", 0.3333, 0.1667, 0.1149], ["Ga", 0.5, 0.5, 0.1149], ["Ga", 0.6667, 0.8333, 0.1149], ["Ga", 0.5, 0.0, 0.1149], ["Ga", 0.6667, 0.3333, 0.1149], ["Ga", 0.8333, 0.6667, 0.1149], ["Ga", 0.8333, 0.1667, 0.1149], ["N", 0.1667, 0.6667, 0.129], ["N", 0.3333, 1.0, 0.129], ["N", 0.1667, 0.1667, 0.129], ["N", 0.3333, 0.5, 0.129], ["N", 0.5, 0.8333, 0.129], ["N", 0.5, 0.3333, 0.129], ["N", 0.6667, 0.6667, 0.129], ["N", 0.8333, 1.0, 0.129], ["N", 0.6667, 0.1667, 0.129], ["N", 0.8333, 0.5, 0.129], ["N", 0.0, 0.8333, 0.129], ["N", 1.0, 0.3333, 0.129], ["Ga", 0.1667, 0.6667, 0.1723], ["Ga", 0.3333, 1.0, 0.1723], ["Ga", 0.1667, 0.1667, 0.1723], ["Ga", 0.3333, 0.5, 0.1723], ["Ga", 0.5, 0.8333, 0.1723], ["Ga", 0.5, 0.3333, 0.1723], ["Ga", 0.6667, 0.6667, 0.1723], ["Ga", 0.8333, 1.0, 0.1723], ["Ga", 0.6667, 0.1667, 0.1723], ["Ga", 0.8333, 0.5, 0.1723], ["Ga", 0.0, 0.8333, 0.1723], ["Ga", 1.0, 0.3333, 0.1723], ["N", 0.0, 0.5, 0.1865], ["N", 0.1667, 0.8333, 0.1865], ["N", 0.0, 0.0, 0.1865], ["N", 0.1667, 0.3333, 0.1865], ["N", 0.3333, 0.6667, 0.1865], ["N", 0.3333, 0.1667, 0.1865], ["N", 0.5, 0.5, 0.1865], ["N", 0.6667, 0.8333, 0.1865], ["N", 0.5, 0.0, 0.1865], ["N", 0.6667, 0.3333, 0.1865], ["N", 0.8333, 0.6667, 0.1865], ["N", 0.8333, 0.1667, 0.1865], ["Ga", 0.0, 0.5, 0.2298], ["Ga", 0.1667, 0.8333, 0.2298], ["Ga", 0.0, 0.0, 0.2298], ["Ga", 0.1667, 0.3333, 0.2298], ["Ga", 0.3333, 0.6667, 0.2298], ["Ga", 0.3333, 0.1667, 0.2298], ["Ga", 0.5, 0.5, 0.2298], ["Ga", 0.6667, 0.8333, 0.2298], ["Ga", 0.5, 0.0, 0.2298], ["Ga", 0.6667, 0.3333, 0.2298], ["Ga", 0.8333, 0.6667, 0.2298], ["Ga", 0.8333, 0.1667, 0.2298], ["N", 0.1667, 0.6667, 0.2439], ["N", 0.3333, 1.0, 0.2439], ["N", 0.1667, 0.1667, 0.2439], ["N", 0.3333, 0.5, 0.2439], ["N", 0.5, 0.8333, 0.2439], ["N", 0.5, 0.3333, 0.2439], ["N", 0.6667, 0.6667, 0.2439], ["N", 0.8333, 1.0, 0.2439], ["N", 0.6667, 0.1667, 0.2439], ["N", 0.8333, 0.5, 0.2439], ["N", 0.0, 0.8333, 0.2439], ["N", 1.0, 0.3333, 0.2439], ["H", 0.3333, 1.0, 0.2665], ["H", 0.1667, 0.1667, 0.2665], ["H", 0.3333, 0.5, 0.2665], ["H", 0.5, 0.8333, 0.2665], ["H", 0.6667, 0.6667, 0.2665], ["H", 0.6667, 0.1667, 0.2665], ["H", 0.8333, 0.5, 0.2665], ["H", 0.0, 0.8333, 0.2665], ["H", 1.0, 0.3333, 0.2665], ["O", 0.6721, 0.8514, 0.6614], ["Lu", 0.2718, 0.4305, 0.923], ["O", 0.4868, 0.0281, 0.6612], ["Lu", 0.1933, 0.158, 0.69], ["O", 0.8113, 0.4767, 0.7072], ["Lu", 0.2975, 0.4965, 0.6877], ["O", 0.5566, 0.4268, 0.8455], ["O", 0.2699, 0.0113, 0.7101], ["O", 0.811, 0.1609, 0.9575], ["O", 0.9044, 0.9953, 0.9034], ["O", 0.6341, 0.3045, 0.7593], ["O", 0.3417, 0.3555, 0.714], ["Lu", 0.7453, 0.7547, 0.8064], ["O", 0.5305, 0.6607, 0.7863], ["O", 0.3619, 0.6285, 0.7364], ["O", 0.4692, 0.1401, 0.8284], ["Lu", 0.5199, 0.3563, 0.9354], ["Lu", 0.64, 0.9865, 0.6872], ["O", 0.6782, 0.7245, 0.9047], ["O", 0.4819, 0.5077, 0.6615], ["O", 0.1602, 0.834, 0.959], ["Si", 0.4797, 0.0026, 0.8193], ["O", 0.916, 0.7616, 0.7161], ["O", 0.5006, 0.987, 0.7837], ["O", 0.4002, 0.363, 0.791], ["Lu", 0.7226, 0.9019, 0.8756], ["O", 0.0923, 0.6668, 0.8434], ["O", 0.7254, 0.5502, 0.7928], ["Lu", 0.4026, 0.2283, 0.8706], ["O", 0.1087, 0.9973, 0.8364], ["O", 0.0932, 0.4238, 0.7132], ["O", 0.7769, 0.2823, 0.8011], ["O", 0.8047, 0.1637, 0.6651], ["Si", 0.2291, 0.6979, 0.8243], ["Lu", 0.1011, 0.9051, 0.7423], ["Si", 0.4943, 0.1772, 0.6707], ["O", 0.3466, 0.191, 0.9593], ["O", 0.1556, 0.3235, 0.9605], ["Lu", 0.1919, 0.1523, 0.8036], ["O", 0.1356, 0.7229, 0.7215], ["Lu", 0.6083, 0.4626, 0.6892], ["Lu", 0.8664, 0.8253, 0.9345], ["O", 0.8018, 0.6632, 0.6616], ["O", 0.3461, 0.6714, 0.9622], ["O", 0.0228, 0.5186, 0.9558], ["O", 0.3315, 0.6895, 0.6644], ["Lu", 0.3006, 0.8442, 0.6907], ["O", 0.4792, 0.1568, 0.9082], ["Lu", 0.9823, 0.1581, 0.9384], ["Lu", 0.5757, 0.3402, 0.8049], ["Lu", 0.5476, 0.8356, 0.7574], ["O", 0.9489, 0.7736, 0.7765], ["O", 0.3187, 0.6345, 0.8384], ["Lu", 0.2024, 0.692, 0.937], ["O", 0.5786, 0.9232, 0.904], ["O", 0.8162, 0.2252, 0.7419], ["O", 0.3361, 0.6373, 0.9056], ["Lu", 0.9459, 0.6268, 0.8068], ["O", 0.1968, 0.0561, 0.892], ["O", 0.0162, 0.0038, 0.9596], ["O", 0.5281, 0.2285, 0.7042], ["O", 0.4844, 0.517, 0.956], ["Lu", 0.7149, 0.5968, 0.8744], ["O", 0.0303, 0.0429, 0.7231], ["O", 0.6221, 0.5765, 0.7279], ["O", 0.2651, 0.0609, 0.7701], ["O", 0.4623, 0.9869, 0.9587], ["O", 0.2489, 0.8342, 0.8983], ["Lu", 0.4243, 0.5116, 0.8294], ["O", 0.6915, 0.4354, 0.9027], ["Lu", 0.8955, 0.3445, 0.6938], ["O", 0.8783, 0.0504, 0.8473], ["O", 0.622, 0.7117, 0.846], ["Lu", 0.4429, 0.0973, 0.7438], ["Lu", 0.2823, 0.017, 0.9315], ["O", 0.7505, 0.9378, 0.7821], ["Lu", 0.4372, 0.4906, 0.7523], ["O", 0.9174, 0.4834, 0.7642], ["Lu", 0.624, 0.1137, 0.9325], ["Lu", 0.5309, 0.7253, 0.9362], ["Lu", 0.398, 0.8058, 0.8765], ["Lu", 0.8038, 0.5929, 0.7462], ["O", 0.2611, 0.2884, 0.8435], ["O", 0.6806, 0.3269, 0.9576], ["O", 0.6304, 0.3127, 0.656], ["Lu", 0.1477, 0.5728, 0.7468], ["O", 0.9826, 0.4932, 0.6599], ["O", 0.0105, 0.0043, 0.6619], ["O", 0.7065, 0.8497, 0.9609], ["O", 0.5969, 0.9871, 0.8384], ["O", 0.1477, 0.8177, 0.6593], ["Si", 0.7873, 0.3197, 0.7659], ["Lu", 0.9013, 0.0845, 0.7494], ["Lu", 0.0751, 0.1366, 0.8702], ["O", 0.3299, 0.8688, 0.8312], ["O", 0.1747, 0.6633, 0.7909], ["Lu", 0.8431, 0.8647, 0.6889], ["O", 0.0874, 0.289, 0.9015], ["O", 0.4001, 0.3738, 0.9004], ["Lu", 0.8514, 0.5189, 0.9342], ["O", 0.8725, 0.7112, 0.8405], ["O", 0.8106, 0.6434, 0.961], ["O", 0.4813, 0.9385, 0.7219], ["O", 0.728, 0.9254, 0.7215], ["Lu", 0.8082, 0.107, 0.8124], ["O", 0.0148, 0.1744, 0.7887], ["Lu", 0.973, 0.658, 0.6831], ["O", 0.1715, 0.3154, 0.662], ["O", 0.9302, 0.7086, 0.9031], ["O", 0.3536, 0.1708, 0.6579], ["Lu", 0.0814, 0.8383, 0.8683]]}, "structure_after_r2scan": {"lattice_angstrom": [[9.567, 5.524, 0.0], [-9.567, 5.524, 0.0], [0.0, 0.0, 45.215]], "sites_fractional": [["Ga", 0.0001, 0.4975, 0.6197], ["Ga", 0.1618, 0.8305, 0.6195], ["Ga", 0.001, 1.0, 0.6215], ["Ga", 0.1649, 0.329, 0.622], ["Ga", 0.3306, 0.6685, 0.6233], ["Ga", 0.3335, 0.1683, 0.6169], ["Ga", 0.4949, 0.5014, 0.6215], ["Ga", 0.6665, 0.8328, 0.621], ["Ga", 0.4972, 0.0004, 0.6175], ["Ga", 0.6653, 0.334, 0.6158], ["Ga", 0.826, 0.6654, 0.6204], ["Ga", 0.8312, 0.1648, 0.623], ["N", 0.1662, 0.6653, 0.6061], ["N", 0.3302, 0.9981, 0.6053], ["N", 0.1656, 0.1651, 0.6059], ["N", 0.3282, 0.501, 0.6074], ["N", 0.4985, 0.8334, 0.6073], ["N", 0.4982, 0.3374, 0.6047], ["N", 0.6617, 0.666, 0.6061], ["N", 0.8337, 0.0013, 0.6073], ["N", 0.6669, 0.1648, 0.6056], ["N", 0.8335, 0.5019, 0.6059], ["N", 0.9948, 0.831, 0.6063], ["N", 0.9973, 0.3281, 0.6073], ["Ga", 0.1674, 0.6664, 0.5633], ["Ga", 0.3324, 0.9993, 0.5623], ["Ga", 0.1655, 0.1666, 0.563], ["Ga", 0.3323, 0.5003, 0.5641], ["Ga", 0.4994, 0.8321, 0.5635], ["Ga", 0.4994, 0.3349, 0.5622], ["Ga", 0.6658, 0.6664, 0.5632], ["Ga", 0.8336, 0.0006, 0.5639], ["Ga", 0.6678, 0.166, 0.5625], ["Ga", 0.8345, 0.5017, 0.5628], ["Ga", 0.999, 0.8333, 0.5633], ["Ga", 0.9996, 0.332, 0.5638], ["N", 0.0, 0.5, 0.5489], ["N", 0.1667, 0.8333, 0.5489], ["N", 0.0, 0.0, 0.5489], ["N", 0.1667, 0.3333, 0.5489], ["N", 0.3333, 0.6667, 0.5489], ["N", 0.3333, 0.1667, 0.5489], ["N", 0.5, 0.5, 0.5489], ["N", 0.6667, 0.8333, 0.5489], ["N", 0.5, 0.0, 0.5489], ["N", 0.6667, 0.3333, 0.5489], ["N", 0.8333, 0.6667, 0.5489], ["N", 0.8333, 0.1667, 0.5489], ["Ga", 0.0, 0.5, 0.5057], ["Ga", 0.1667, 0.8333, 0.5057], ["Ga", 0.0, 0.0, 0.5057], ["Ga", 0.1667, 0.3333, 0.5057], ["Ga", 0.3333, 0.6667, 0.5057], ["Ga", 0.3333, 0.1667, 0.5057], ["Ga", 0.5, 0.5, 0.5057], ["Ga", 0.6667, 0.8333, 0.5057], ["Ga", 0.5, 0.0, 0.5057], ["Ga", 0.6667, 0.3333, 0.5057], ["Ga", 0.8333, 0.6667, 0.5057], ["Ga", 0.8333, 0.1667, 0.5057], ["N", 0.1667, 0.6667, 0.4915], ["N", 0.3333, 1.0, 0.4915], ["N", 0.1667, 0.1667, 0.4915], ["N", 0.3333, 0.5, 0.4915], ["N", 0.5, 0.8333, 0.4915], ["N", 0.5, 0.3333, 0.4915], ["N", 0.6667, 0.6667, 0.4915], ["N", 0.8333, 1.0, 0.4915], ["N", 0.6667, 0.1667, 0.4915], ["N", 0.8333, 0.5, 0.4915], ["N", 0.0, 0.8333, 0.4915], ["N", 1.0, 0.3333, 0.4915], ["Ga", 0.1667, 0.6667, 0.4482], ["Ga", 0.3333, 1.0, 0.4482], ["Ga", 0.1667, 0.1667, 0.4482], ["Ga", 0.3333, 0.5, 0.4482], ["Ga", 0.5, 0.8333, 0.4482], ["Ga", 0.5, 0.3333, 0.4482], ["Ga", 0.6667, 0.6667, 0.4482], ["Ga", 0.8333, 1.0, 0.4482], ["Ga", 0.6667, 0.1667, 0.4482], ["Ga", 0.8333, 0.5, 0.4482], ["Ga", 0.0, 0.8333, 0.4482], ["Ga", 1.0, 0.3333, 0.4482], ["N", 0.0, 0.5, 0.4341], ["N", 0.1667, 0.8333, 0.4341], ["N", 0.0, 0.0, 0.4341], ["N", 0.1667, 0.3333, 0.4341], ["N", 0.3333, 0.6667, 0.4341], ["N", 0.3333, 0.1667, 0.4341], ["N", 0.5, 0.5, 0.4341], ["N", 0.6667, 0.8333, 0.4341], ["N", 0.5, 0.0, 0.4341], ["N", 0.6667, 0.3333, 0.4341], ["N", 0.8333, 0.6667, 0.4341], ["N", 0.8333, 0.1667, 0.4341], ["Ga", 0.0, 0.5, 0.3908], ["Ga", 0.1667, 0.8333, 0.3908], ["Ga", 0.0, 0.0, 0.3908], ["Ga", 0.1667, 0.3333, 0.3908], ["Ga", 0.3333, 0.6667, 0.3908], ["Ga", 0.3333, 0.1667, 0.3908], ["Ga", 0.5, 0.5, 0.3908], ["Ga", 0.6667, 0.8333, 0.3908], ["Ga", 0.5, 0.0, 0.3908], ["Ga", 0.6667, 0.3333, 0.3908], ["Ga", 0.8333, 0.6667, 0.3908], ["Ga", 0.8333, 0.1667, 0.3908], ["N", 0.1667, 0.6667, 0.3766], ["N", 0.3333, 1.0, 0.3766], ["N", 0.1667, 0.1667, 0.3766], ["N", 0.3333, 0.5, 0.3766], ["N", 0.5, 0.8333, 0.3766], ["N", 0.5, 0.3333, 0.3766], ["N", 0.6667, 0.6667, 0.3766], ["N", 0.8333, 1.0, 0.3766], ["N", 0.6667, 0.1667, 0.3766], ["N", 0.8333, 0.5, 0.3766], ["N", 0.0, 0.8333, 0.3766], ["N", 1.0, 0.3333, 0.3766], ["H", 0.3333, 1.0, 0.3541], ["H", 0.1667, 0.1667, 0.3541], ["H", 0.3333, 0.5, 0.3541], ["H", 0.5, 0.8333, 0.3541], ["H", 0.6667, 0.6667, 0.3541], ["H", 0.6667, 0.1667, 0.3541], ["H", 0.8333, 0.5, 0.3541], ["H", 0.0, 0.8333, 0.3541], ["H", 1.0, 0.3333, 0.3541], ["Ga", 0.0071, 0.5011, 0.9987], ["Ga", 0.1659, 0.834, 0.0003], ["Ga", 0.0064, 0.0015, 0.0007], ["Ga", 0.1686, 0.333, 0.0004], ["Ga", 0.3388, 0.6685, 0.0028], ["Ga", 0.3364, 0.1711, 0.0], ["Ga", 0.4998, 0.5045, 0.9984], ["Ga", 0.6776, 0.8392, 0.0013], ["Ga", 0.4944, 0.9964, 0.9998], ["Ga", 0.6715, 0.3318, 0.9997], ["Ga", 0.831, 0.6621, 0.0019], ["Ga", 0.831, 0.1665, 0.9993], ["N", 0.1694, 0.6682, 0.0143], ["N", 0.3318, 0.0013, 0.0144], ["N", 0.1706, 0.1683, 0.0149], ["N", 0.3342, 0.4988, 0.0148], ["N", 0.5073, 0.8374, 0.0145], ["N", 0.5065, 0.3395, 0.013], ["N", 0.6658, 0.6661, 0.0147], ["N", 0.8413, 0.0067, 0.0147], ["N", 0.6639, 0.163, 0.0139], ["N", 0.8386, 0.4976, 0.014], ["N", 0.9987, 0.831, 0.0145], ["N", 0.9997, 0.333, 0.0135], ["Ga", 0.1662, 0.6666, 0.0574], ["Ga", 0.3331, 0.0004, 0.0573], ["Ga", 0.1673, 0.1669, 0.0575], ["Ga", 0.3336, 0.4992, 0.0576], ["Ga", 0.5015, 0.8347, 0.0575], ["Ga", 0.5011, 0.3348, 0.0566], ["Ga", 0.6657, 0.6661, 0.0575], ["Ga", 0.8347, 0.0015, 0.0575], ["Ga", 0.6662, 0.166, 0.0571], ["Ga", 0.8343, 0.4993, 0.0572], ["Ga", 1.0, 0.8333, 0.0575], ["Ga", 0.9997, 0.3334, 0.0568], ["N", 0.0, 0.5, 0.0716], ["N", 0.1667, 0.8333, 0.0716], ["N", 0.0, 0.0, 0.0716], ["N", 0.1667, 0.3333, 0.0716], ["N", 0.3333, 0.6667, 0.0716], ["N", 0.3333, 0.1667, 0.0716], ["N", 0.5, 0.5, 0.0716], ["N", 0.6667, 0.8333, 0.0716], ["N", 0.5, 0.0, 0.0716], ["N", 0.6667, 0.3333, 0.0716], ["N", 0.8333, 0.6667, 0.0716], ["N", 0.8333, 0.1667, 0.0716], ["Ga", 0.0, 0.5, 0.1149], ["Ga", 0.1667, 0.8333, 0.1149], ["Ga", 0.0, 0.0, 0.1149], ["Ga", 0.1667, 0.3333, 0.1149], ["Ga", 0.3333, 0.6667, 0.1149], ["Ga", 0.3333, 0.1667, 0.1149], ["Ga", 0.5, 0.5, 0.1149], ["Ga", 0.6667, 0.8333, 0.1149], ["Ga", 0.5, 0.0, 0.1149], ["Ga", 0.6667, 0.3333, 0.1149], ["Ga", 0.8333, 0.6667, 0.1149], ["Ga", 0.8333, 0.1667, 0.1149], ["N", 0.1667, 0.6667, 0.129], ["N", 0.3333, 1.0, 0.129], ["N", 0.1667, 0.1667, 0.129], ["N", 0.3333, 0.5, 0.129], ["N", 0.5, 0.8333, 0.129], ["N", 0.5, 0.3333, 0.129], ["N", 0.6667, 0.6667, 0.129], ["N", 0.8333, 1.0, 0.129], ["N", 0.6667, 0.1667, 0.129], ["N", 0.8333, 0.5, 0.129], ["N", 0.0, 0.8333, 0.129], ["N", 1.0, 0.3333, 0.129], ["Ga", 0.1667, 0.6667, 0.1723], ["Ga", 0.3333, 1.0, 0.1723], ["Ga", 0.1667, 0.1667, 0.1723], ["Ga", 0.3333, 0.5, 0.1723], ["Ga", 0.5, 0.8333, 0.1723], ["Ga", 0.5, 0.3333, 0.1723], ["Ga", 0.6667, 0.6667, 0.1723], ["Ga", 0.8333, 1.0, 0.1723], ["Ga", 0.6667, 0.1667, 0.1723], ["Ga", 0.8333, 0.5, 0.1723], ["Ga", 0.0, 0.8333, 0.1723], ["Ga", 1.0, 0.3333, 0.1723], ["N", 0.0, 0.5, 0.1865], ["N", 0.1667, 0.8333, 0.1865], ["N", 0.0, 0.0, 0.1865], ["N", 0.1667, 0.3333, 0.1865], ["N", 0.3333, 0.6667, 0.1865], ["N", 0.3333, 0.1667, 0.1865], ["N", 0.5, 0.5, 0.1865], ["N", 0.6667, 0.8333, 0.1865], ["N", 0.5, 0.0, 0.1865], ["N", 0.6667, 0.3333, 0.1865], ["N", 0.8333, 0.6667, 0.1865], ["N", 0.8333, 0.1667, 0.1865], ["Ga", 0.0, 0.5, 0.2298], ["Ga", 0.1667, 0.8333, 0.2298], ["Ga", 0.0, 0.0, 0.2298], ["Ga", 0.1667, 0.3333, 0.2298], ["Ga", 0.3333, 0.6667, 0.2298], ["Ga", 0.3333, 0.1667, 0.2298], ["Ga", 0.5, 0.5, 0.2298], ["Ga", 0.6667, 0.8333, 0.2298], ["Ga", 0.5, 0.0, 0.2298], ["Ga", 0.6667, 0.3333, 0.2298], ["Ga", 0.8333, 0.6667, 0.2298], ["Ga", 0.8333, 0.1667, 0.2298], ["N", 0.1667, 0.6667, 0.2439], ["N", 0.3333, 1.0, 0.2439], ["N", 0.1667, 0.1667, 0.2439], ["N", 0.3333, 0.5, 0.2439], ["N", 0.5, 0.8333, 0.2439], ["N", 0.5, 0.3333, 0.2439], ["N", 0.6667, 0.6667, 0.2439], ["N", 0.8333, 1.0, 0.2439], ["N", 0.6667, 0.1667, 0.2439], ["N", 0.8333, 0.5, 0.2439], ["N", 0.0, 0.8333, 0.2439], ["N", 1.0, 0.3333, 0.2439], ["H", 0.3333, 1.0, 0.2665], ["H", 0.1667, 0.1667, 0.2665], ["H", 0.3333, 0.5, 0.2665], ["H", 0.5, 0.8333, 0.2665], ["H", 0.6667, 0.6667, 0.2665], ["H", 0.6667, 0.1667, 0.2665], ["H", 0.8333, 0.5, 0.2665], ["H", 0.0, 0.8333, 0.2665], ["H", 1.0, 0.3333, 0.2665], ["O", 0.6785, 0.8459, 0.6615], ["Lu", 0.2764, 0.425, 0.9223], ["O", 0.492, 0.0241, 0.6615], ["Lu", 0.1996, 0.1534, 0.6903], ["O", 0.8204, 0.4706, 0.7071], ["Lu", 0.3031, 0.4918, 0.6881], ["O", 0.5652, 0.4201, 0.8458], ["O", 0.2788, 0.0074, 0.7101], ["O", 0.815, 0.1582, 0.9578], ["O", 0.9103, 0.9908, 0.9034], ["O", 0.6421, 0.2956, 0.7595], ["O", 0.3418, 0.3482, 0.7144], ["Lu", 0.7541, 0.7463, 0.8063], ["O", 0.5388, 0.6521, 0.7864], ["O", 0.3701, 0.6223, 0.7367], ["O", 0.4791, 0.1312, 0.8284], ["Lu", 0.5251, 0.3537, 0.9357], ["Lu", 0.6467, 0.9812, 0.6872], ["O", 0.6851, 0.7187, 0.9051], ["O", 0.4862, 0.5018, 0.6619], ["O", 0.166, 0.8313, 0.9594], ["Si", 0.4897, 0.9941, 0.819], ["O", 0.922, 0.7553, 0.7163], ["O", 0.5113, 0.9789, 0.7835], ["O", 0.4102, 0.3545, 0.7912], ["Lu", 0.7282, 0.8967, 0.8754], ["O", 0.1038, 0.661, 0.8442], ["O", 0.7364, 0.5428, 0.7933], ["Lu", 0.4103, 0.2232, 0.8706], ["O", 0.1167, 0.9919, 0.8364], ["O", 0.0994, 0.416, 0.7139], ["O", 0.7867, 0.2747, 0.8011], ["O", 0.8088, 0.1593, 0.6649], ["Si", 0.2383, 0.6879, 0.8248], ["Lu", 0.1096, 0.8989, 0.7421], ["Si", 0.5002, 0.1737, 0.6708], ["O", 0.3521, 0.1879, 0.9597], ["O", 0.1588, 0.3208, 0.9603], ["Lu", 0.2012, 0.1454, 0.8034], ["O", 0.1436, 0.7185, 0.7213], ["Lu", 0.6197, 0.4609, 0.6885], ["Lu", 0.8734, 0.8217, 0.9345], ["O", 0.8071, 0.658, 0.6619], ["O", 0.353, 0.6746, 0.9626], ["O", 0.0276, 0.5167, 0.9568], ["O", 0.3378, 0.6855, 0.6645], ["Lu", 0.3086, 0.8406, 0.6907], ["O", 0.4844, 0.1541, 0.9086], ["Lu", 0.9851, 0.1539, 0.9381], ["Lu", 0.5856, 0.3329, 0.8053], ["Lu", 0.5565, 0.8274, 0.757], ["O", 0.9614, 0.7668, 0.7766], ["O", 0.3264, 0.6238, 0.8393], ["Lu", 0.2064, 0.688, 0.937], ["O", 0.584, 0.9176, 0.9043], ["O", 0.8238, 0.2169, 0.7419], ["O", 0.3415, 0.6326, 0.9059], ["Lu", 0.9572, 0.6202, 0.807], ["O", 0.2023, 0.0518, 0.8922], ["O", 0.0199, 0.0016, 0.96], ["O", 0.5349, 0.2252, 0.7043], ["O", 0.488, 0.5135, 0.9564], ["Lu", 0.7242, 0.5921, 0.8744], ["O", 0.037, 0.0348, 0.7228], ["O", 0.6284, 0.564, 0.7283], ["O", 0.2747, 0.0525, 0.7702], ["O", 0.4694, 0.9885, 0.959], ["O", 0.2563, 0.832, 0.8986], ["Lu", 0.4337, 0.5047, 0.8291], ["O", 0.6977, 0.43, 0.903], ["Lu", 0.9037, 0.3389, 0.6939], ["O", 0.8862, 0.0474, 0.8477], ["O", 0.6322, 0.7052, 0.846], ["Lu", 0.4519, 0.0911, 0.7439], ["Lu", 0.2873, 0.0137, 0.9317], ["O", 0.7597, 0.9289, 0.7819], ["Lu", 0.4437, 0.4813, 0.7523], ["O", 0.9256, 0.4749, 0.7641], ["Lu", 0.629, 0.1098, 0.9321], ["Lu", 0.5371, 0.7213, 0.9363], ["Lu", 0.4026, 0.8003, 0.8769], ["Lu", 0.8123, 0.585, 0.7464], ["O", 0.269, 0.2827, 0.8433], ["O", 0.6857, 0.3258, 0.9584], ["O", 0.6361, 0.3089, 0.656], ["Lu", 0.1558, 0.5684, 0.7466], ["O", 0.991, 0.4885, 0.66], ["O", 0.0158, 0.0023, 0.6619], ["O", 0.7116, 0.8447, 0.9613], ["O", 0.6072, 0.9798, 0.8383], ["O", 0.1543, 0.8159, 0.6595], ["Si", 0.7958, 0.3113, 0.7659], ["Lu", 0.9096, 0.0776, 0.7492], ["Lu", 0.0822, 0.1323, 0.8701], ["O", 0.3403, 0.8593, 0.8307], ["O", 0.1816, 0.6486, 0.7916], ["Lu", 0.8511, 0.8601, 0.6891], ["O", 0.0923, 0.2844, 0.901], ["O", 0.4062, 0.3692, 0.9003], ["Lu", 0.8563, 0.5157, 0.9346], ["O", 0.8838, 0.7042, 0.8409], ["O", 0.8158, 0.6404, 0.9616], ["O", 0.4883, 0.9315, 0.722], ["O", 0.7347, 0.9182, 0.7215], ["Lu", 0.8168, 0.0993, 0.8122], ["O", 0.0224, 0.1635, 0.7886], ["Lu", 0.9808, 0.6534, 0.683], ["O", 0.1748, 0.3118, 0.6622], ["O", 0.9389, 0.7048, 0.9037], ["O", 0.3594, 0.1679, 0.6581], ["Lu", 0.0885, 0.8329, 0.8684]]}, "definitions": "The barrier for holes is the channel's valence edge less the insulator's, and that for electrons is the insulator's conduction edge less the channel's. By our own rule, the glass's valence edge passes over one filled level for every 20 anions, which in oxides usually puts it 0.2 to 0.7 eV under the highest, and with nitrogen can put it further. Its conduction edge passes over up to as many empty levels that are spread over fewer than ten atoms.", "run_times": ["r²SCAN and HSE06 on the channel's crystal (4 atoms): 11 s on 16 vCPUs (Intel Xeon).", "melt, quench and vibrations of the glass with PET-MAD, 6 runs (102 atoms): 2,100 to 2,197 s each on 4 vCPUs (AMD EPYC).", "r²SCAN relaxation of the glass in the DFT code, 6 runs (102 atoms): 210 to 1,377 s each on 16 vCPUs (AMD EPYC, Intel Xeon).", "levels of the glass in the DFT code, once with HSE06 and twice with dielectric-dependent PBE0, 6 runs (102 atoms): 785 to 1,165 s each on 16 vCPUs (AMD EPYC, Intel Xeon).", "melt and quench of the insulator on the channel with PET-MAD, 10 runs (279 atoms): 809 to 3,056 s each on 16 vCPUs (AMD EPYC, Intel Xeon).", "r²SCAN relaxation of the stack in the DFT code, 10 runs (369 atoms): 458 to 1,042 s each on 16 vCPUs (Intel Xeon)."]}